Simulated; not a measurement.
{"formula": "Ag2CdSiTe4", "space_group": "I-42m", "property": "point defect", "of": {"defect": "Ag on Cd's site"}, "method": {"name": "HSE06 supercell at one k-point, with the atoms held where r²SCAN+rVV10 left them after a search in PBEsol, and corrected for its size", "program": "VASP 6.6.1, with our DFT code for the band gap and the permittivities, and pydefect 0.10.1 for the correction", "known_error": "This sort of defect wasn't checked systematically, but donors' levels deeper than 0.1 eV were 0.3 eV from measured ones on average, and anion vacancies' 0.5 eV."}, "notes": ["Charges from +1 to −3 were calculated, in a supercell of 48 atoms whose images lie 11.7 Å apart. There, at one mean-value k-point, away from Γ, VASP relaxed 14 defect structures with PBEsol, and then, with r²SCAN+rVV10, the best at each charge that the defect held. A relaxation stops, often at its first step in the second functional, once it is predicted to gain under 4 meV more in the first or 8 meV in the second, and that gain is counted. One that runs out of steps may have up to 50 meV left. The size correction (after Kumagai and Oba) uses a static permittivity of 11.0 to 12.1 by axis.", "Where Ag has a partly filled d or f shell, its levels are less sure, since its structures and spins are r²SCAN's, and a hybrid too can misplace such a shell.", "Only the nearest neighbours are listed, so longer bonds may be left out.", "A shallow level's depth isn't the hybrid's own, since the model takes its mass and permittivity from the study in r²SCAN.", "The remaining notes are on the crystal's structure and ground state.", "r²SCAN+rVV10 puts Cu's and Ag's filled d levels too high, so such a compound's gap is typically 0.6 to 1.1 eV too narrow, and can close.", "With spin–orbit coupling a gap in r²SCAN+rVV10 is usually too narrow, so it needn't be nearer the real one than the gap without."], "structure": {"cell": {"a": 6.269, "c": 12.613}, "sites": [["Ag", "4d", 0, 0.5, 0.25], ["Cd", "2a", 0, 0, 0], ["Si", "2b", 0, 0, 0.5], ["Te", "8i", 0.2276, 0.2276, 0.3785]], "relaxed_in": "r²SCAN+rVV10", "starting_structure": "a calculated one, made by putting other elements into a structure from the Materials Project or the Crystallography Open Database and relaxing it with the learned potential PET-OMat"}, "values": {"host_band_gap_eV": 1.11, "stable_charges": [0, -1], "transition_levels": [{"charges": "0/-1", "above_valence_band_eV": 0.04, "below_conduction_band_eV": 1.07, "kind": "shallow acceptor"}]}, "ground_state": {"method": "r²SCAN+rVV10", "program": "our DFT code", "energy_above_hull_meV_per_atom": 13, "magnetic_order": "none"}, "notes_on_the_results": {"notes": ["VASP then ran HSE06 on three of the defect's structures and on the perfect cell, with the atoms held. Those are the states that were stable in r²SCAN or might become so, and the hybrid hasn't tested any other charge. The valence-band top is the perfect cell's highest level, moved by r²SCAN's step from its k-point to the true top, and the gap of 1.1 eV is HSE06's by our DFT code. These values leave out spin–orbit coupling, which narrows the ground state's gap by 0.19 eV.", "As the Fermi level rises through the gap, the defect's charge goes from 0 to −1. (0/−1) is shallow: no deeper state of its hole was found, and a hydrogen-like model with a calculated band mass of 0.45 free-electron masses binds it by roughly 0.044 eV. No positive state was found to be stable in the gap (though the crossing (+1/−1) lies only 0.10 eV inside the valence band).", "Counting from the valence-band top, the study from r²SCAN+rVV10's energies, in the same gap, has (0/−1) shallow, about 0.044 eV from the valence-band top by a hydrogen-like model.", "At a charge of −1, it has 4 Te at 2.79 Å, where Cd had 4 Te at 2.86 Å."]}, "run_times": {"this_property": ["Our DFT code, r²SCAN single point, 2 runs (8 atoms): 8 s (36 k-points) and 8 s (147 k-points) on 4 vCPUs (AMD EPYC).", "Our DFT code, r²SCAN single point with band energies, 5 runs (8 atoms): from 7 s (5×5×5 k-mesh, bands at 11 k-points) to 16 s (5×5×5 k-mesh, bands at 61 k-points) on 4 vCPUs, summing to 55 s.", "Our DFT code, HSE06 single point with band energies (8 atoms, 75 k-points, bands at 2 k-points): 79 s on 16 vCPUs (AMD EPYC).", "Our DFT code, HSE06 single point (8 atoms, 75 k-points): 25 s on 16 vCPUs (Intel Xeon 6975P-C).", "Our DFT code, r²SCAN DFPT Γ-point phonons, permittivity and Born charges with their ground state (8 atoms, 147 k-points, further k-points of its own for the field's response): 4.5 min on 4 vCPUs (Intel Xeon 6975P-C).", "pydefect, finite-size charge corrections, 16 runs: 2 to 4 s each on 4 vCPUs, summing to 43 s.", "Its runs, timed or not, include those on the perfect crystal, and the semilocal search for the defect's structures."]}}